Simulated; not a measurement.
{"title": "CH₃* → CH₃(g), at a surface P atom on otherwise H-covered In₀.₅Ga₀.₅P(001)-2×2", "sort": "desorption of a radical", "process": "epitaxy on In₀.₅Ga₀.₅P from the vapour, or its doping, pretreatment or contamination", "equation": "CH₃* → CH₃(g)", "surface": "H-covered In₀.₅Ga₀.₅P(001)-2×2: rows of P dimers. One atom of each dimer bears H, except at the reacting site. The site is opposite ends of two neighbouring dimers (P and P), of which the first bears CH₃ and the second H. The step takes place at the first of those two atoms. In the equation, * marks a group on the surface.", "series": [{"series": "desorption of a radical, as the crystal changes (reaction: CH₃* → CH₃(g); face: (001)-2×2; cover of the other sites: H; other atom's group: H; at a surface P atom)", "what_changes": "the crystal", "here": "In₀.₅Ga₀.₅P"}, {"series": "desorption of a radical, as the reaction changes (crystal: In₀.₅Ga₀.₅P; face: (001)-2×2; cover of the other sites: H; other atom's group: H; at a surface P atom)", "what_changes": "the reaction", "here": "CH₃* → CH₃(g)"}], "method": {"slab": "The slab has 7 atomic layers, and was built at the weighted mean of the r²SCAN+rVV10 lattice constants of GaP and InP. Its atoms are in one fixed random arrangement, apart from the site's, and other arrangements would give other values. Its lowest two layers are held, as is the underside's ending of H on three dangling bonds in four. The top's reconstruction and cover were chosen, and weren't tested against others. For this record DFT relaxed all but the 28 held atoms of the slab's 75 (Ga₁₂In₁₂P₃₂CH₁₈), in a periodic cell of 11.32 by 11.32 Å at 90° (1.28 nm²) that is 25 Å high.", "dft": "Plane-wave PAW DFT in our DFT code, with a cutoff of 510 eV (around which the plane waves fade out), a 2×2 mesh of k-points shifted from Γ by 0.5 and 0.5 of a step, Gaussian smearing of 0.02 eV and a dipole correction. Each gas is one molecule in a box, at the same cutoff. Structures were converged on r²SCAN+rVV10's own forces, to 0.03 eV/Å unless a doubt says otherwise, by our optimiser, in which a learned potential only chooses the next point. Each energy is then a single point with a search for lower electronic states, magnetic ones included. The values in HSE06-D3(BJ), rev-vdW-DF2, RPBE and ωB97M-V are such single points on r²SCAN+rVV10's structures, and not those methods' own minima or saddles. RPBE has no dispersion term, so can put a state that dispersion binds, as it does a large adsorbed molecule, far too high.", "search": "Where a state's sites or forms were searched, that was done with the potential PET-MAD (PET-MAD-S 1.6, learned from r²SCAN without spin), with D3(BJ) added. DFT relaxed the lowest few, and its lowest is given, passing over any that were seen to have split or swapped atoms. A lower form may exist."}, "known_errors": ["Too few measurements were found to check this sort of step. Against the measured barrier to methyl's desorption from GaAs(001), whose face and coverage needn't be ours, r²SCAN+rVV10 was 0.37 eV too low (19% of its size). On the same structures the error was 0.26 eV (13%) in HSE06-D3(BJ), 0.36 eV (18%) in rev-vdW-DF2, 0.74 eV (38%) in RPBE.", "On our structures, mostly of non-metals, VASP's single points repeated 133 of r²SCAN+rVV10's barriers to 0.008 eV on average (1% of their mean size), and 159 reaction energies to 0.012 eV (1%). A finer k-mesh moved such values by under 0.01 eV on average (under 1%), and by 0.17 eV at most.", "Energies are electronic ones, extrapolated to no smearing, with no zero-point, thermal or entropy terms and no spin–orbit coupling. They hold for this slab and coverage, and the slab's size wasn't varied for this case."], "values": [{"quantity": "desorption energy", "definition": "The energy that it takes to break the P–C bond and carry the radical to the gas, with the surface relaxed before and after. No path between the two was calculated.", "eV": {"r²SCAN+rVV10": 3.0, "HSE06-D3(BJ)": 3.27, "rev-vdW-DF2": 3.12, "RPBE": 2.73}, "agreement": "The slab's 3 methods with dispersion agree on the sign, and span 0.27 eV, or 9% of r²SCAN+rVV10's value. RPBE, without dispersion, has the same sign as r²SCAN+rVV10."}], "states": {"about": "All of these are r²SCAN+rVV10's, unless a key names another method. An atom's number is its place in the cell, and a bonded neighbour is any atom within about 1.3 times the sum of the covalent radii, which at a saddle can be a mere contact. Bader's charges are left out where their basins were doubtful, and on a slab with covalent bonds between like atoms, where their signs can mislead. Löwdin's are on another scale, and are too positive by the electrons that their orbitals miss, as their mean shows. Atoms' moments are Hirshfeld's. A slab's gap and edges are those of the whole thin slab at its k-points, surface states and underside included, so they aren't the material's own. Those points omit Γ, so they can overstate even the slab's gap, and serve only to compare states. Where a molecule has no bound empty level, its LUMO is a state of its box. The dipole is the whole cell's, and is positive where its positive end is on top.", "each": [{"state": "the surface before", "formula": "Ga₁₂In₁₂P₃₂CH₁₈", "forms_relaxed_by_dft": 2, "bonded_neighbours_Å": {"P4": "C72 1.84, P5 2.23, Ga12 2.42, In14 2.58", "C72": "H74 1.09, H75 1.09, H73 1.09, P4 1.84"}, "loewdin_charges_e": {"P4": 0.33, "C72": -0.62, "mean of all atoms": 0.03}, "gap_eV": {"r²SCAN+rVV10": 1.75, "HSE06-D3(BJ)": 2.25}, "band_edges_from_the_vacuum_eV": {"r²SCAN+rVV10": {"highest_filled": -4.94, "lowest_empty": -3.18}, "HSE06-D3(BJ)": {"highest_filled": -5.2, "lowest_empty": -2.95}}, "dipole_e_Å": -0.09, "positions_Å": "P4 6.32 4.94 15.12; P5 4.81 6.57 15.26; Ga12 5.47 3.00 13.94; In14 8.44 5.96 14.07; C72 6.63 4.45 16.87; H73 7.36 3.65 16.88; H74 7.02 5.30 17.43; H75 5.70 4.10 17.33"}, {"state": "the surface after", "formula": "Ga₁₂In₁₂P₃₂H₁₅", "forms_relaxed_by_dft": 2, "bonded_neighbours_Å": {"P4": "P5 2.14, Ga12 2.40, In14 2.56"}, "loewdin_charges_e": {"P4": -0.03, "mean of all atoms": 0.03}, "moments_muB": {"cell": 1.0, "P4": 0.4, "P5": 0.26}, "gap_eV": {"r²SCAN+rVV10": 0.69, "HSE06-D3(BJ)": 1.14}, "band_edges_from_the_vacuum_eV": {"r²SCAN+rVV10": {"highest_filled": -5.16, "lowest_empty": -4.47}, "HSE06-D3(BJ)": {"highest_filled": -5.4, "lowest_empty": -4.26}}, "dipole_e_Å": -0.28, "positions_Å": "P4 6.33 4.93 15.12; P5 4.88 6.50 15.09; Ga12 5.48 3.00 13.97; In14 8.44 5.96 14.11"}, {"state": "CH₃ in the gas", "formula": "CH₃", "bonded_neighbours_Å": {"C1": "H4 1.08, H3 1.08, H2 1.08"}, "loewdin_charges_e": {"C1": -0.48, "mean of all atoms": 0.04}, "moments_muB": {"molecule": 1.0, "C1": 0.82}, "homo_lumo_gap_eV": {"r²SCAN+rVV10": 3.84, "HSE06-D3(BJ)": 4.4}}]}, "run_times": ["relaxations with the learned potential PET-MAD and D3(BJ), 2 runs (71 to 75 atoms): 25 to 26 s each on 8 vCPUs (AMD EPYC).", "r²SCAN+rVV10 relaxation in our DFT code, with the learned potential PET-MAD choosing the steps, 4 runs (71 to 75 atoms): 89 to 710 s each on 16 vCPUs (AMD EPYC 9755, Intel Xeon, Intel Xeon Platinum 8488C).", "r²SCAN+rVV10 single point in our DFT code, with a search for lower electronic states, 4 runs (71 to 75 atoms): 161 to 230 s each on 16 vCPUs (AMD EPYC, Intel Xeon).", "rev-vdW-DF2 single point in our DFT code, with a search for lower electronic states, 2 runs (71 to 75 atoms): 82 to 102 s each on 16 vCPUs (AMD EPYC).", "RPBE single point in our DFT code, with a search for lower electronic states, 2 runs (71 to 75 atoms): 49 to 108 s each on 16 vCPUs (AMD EPYC).", "HSE06-D3(BJ) single point in our DFT code, with a search for lower electronic states, 2 runs (71 to 75 atoms): 359 to 369 s each on 16 vCPUs (AMD EPYC).", "ωB97M-V single point in our DFT code, with a search for lower electronic states (75 atoms): 4,084 s on 16 vCPUs (Intel Xeon).", "r²SCAN+rVV10 relaxation of a molecule in our DFT code, with the learned potential PET-MAD choosing the steps (4 atoms): 38 s on 8 vCPUs (AMD EPYC).", "r²SCAN+rVV10 single point of a molecule in our DFT code, with a search for lower electronic states (4 atoms): 19 s on 8 vCPUs (AMD EPYC).", "rev-vdW-DF2 single point of a molecule in our DFT code, with a search for lower electronic states (4 atoms): 12 s on 8 vCPUs (AMD EPYC).", "RPBE single point of a molecule in our DFT code, with a search for lower electronic states (4 atoms): 8 s on 8 vCPUs (AMD EPYC).", "HSE06-D3(BJ) single point of a molecule in our DFT code, with a search for lower electronic states (4 atoms): 12 s on 8 vCPUs (AMD EPYC).", "ωB97M-V single point of a molecule in our DFT code, with a search for lower electronic states (4 atoms): 27 s on 8 vCPUs (AMD EPYC)."]}